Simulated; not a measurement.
{"formula": "SrGeVO5", "space_group": "C2/c", "property": "dielectric response", "method": {"name": "r²SCAN+U (U = 1 eV on V) finite displacements for the vibrations and the Born charges, by forces and Berry phases, and HSE06 perturbation theory for the electronic permittivity, at 0 K, in its magnetic order", "program": "dft", "known_error": "In our tests of this method on magnetic insulators in which HSE06 gave a value, most of them with a U, the electronic permittivity was typically 5% from the measured one (12 crystals, whose mean errors reached 10%), and the static one typically 7% (15, many measured at room temperature, whose mean errors reached 21%)."}, "notes": ["Perturbation theory here doesn't take r²SCAN with spin, so the electronic permittivity is HSE06's, on the same structure.", "The indices and the reflectance, at normal incidence, hold well below the gap and above the vibrations, and the polarisability is by Clausius and Mossotti's relation. A single permittivity is a mean over directions, and the single index and the reflectance follow from the mean electronic permittivity. The principal indices are listed lowest first, and the birefringence is their spread.", "Tensors have x along a and y in the plane of a and b, and a Born tensor is that of the atom at its site's listed position, with a row for each direction of the field. An element's sites are numbered in the structure's order.", "The listed frequencies are harmonic, at Γ and transverse, with each degenerate set given once, and a negative one is imaginary. Stability away from Γ wasn't calculated.", "The remaining notes are on the crystal's structure and ground state.", "r²SCAN+U can choose the wrong magnetic order, or give one to a crystal that really has none.", "A U can give moments to a compound with one d electron that really has none, as it does the metal SrVO₃, and VO₂, whose ions really pair."], "caution": "Some of these results are doubtful; see the notes after them.", "values": {"static_permittivity": null, "electronic_permittivity": 4.34, "ionic_permittivity": null, "refractive_index": 2.08, "principal_refractive_indices": [1.964, 1.984, 2.286], "birefringence": 0.322, "reflectance_below_the_gap": 0.123, "electronic_polarisability_Å3_per_formula_unit": 12.6, "static_permittivity_tensor": null, "electronic_permittivity_tensor": [[4.01, 0, -0.43], [0, 3.94, 0], [-0.43, 0, 5.07]], "born_charges_e": [{"site": "Sr", "mean": 2.53, "tensor": [[2.64, 0, 0.14], [0, 2.63, 0], [0.14, 0, 2.3]]}, {"site": "Ge", "mean": 3.65, "tensor": [[3.38, 0, 0.86], [0, 4.14, 0], [-0.15, 0, 3.44]]}, {"site": "V", "mean": 6.48, "tensor": [[5.43, -0.05, -2.24], [0.56, 4.6, -0.01], [-1.49, 1.55, 9.4]]}, {"site": "O1", "mean": -3.57, "tensor": [[-2.16, 0, 2.46], [0, -1.57, 0], [2.52, 0, -6.98]]}, {"site": "O2", "mean": -2.23, "tensor": [[-1.74, 0.15, 0.17], [0.11, -2.85, -0.63], [0.21, -0.68, -2.08]]}, {"site": "O3", "mean": -2.32, "tensor": [[-2.91, -0.8, -0.78], [-0.79, -2.04, -0.36], [-0.72, -0.46, -2.0]]}], "infrared_active_frequencies_cm-1": [-262, 100, 165, 168, 195, 203, 242, 247, 293, 295, 316, 319, 346, 346, 400, 405, 424, 453, 468, 553, 675, 702, 721, 789], "permittivity_that_each_adds": null, "other_optical_frequencies_cm-1": [62, 115, 131, 158, 215, 215, 246, 254, 297, 334, 334, 392, 412, 424, 439, 484, 636, 710, 730, 805, 863], "highest_polar_longitudinal_frequency_cm-1": 867}, "structure": {"cell": {"a": 6.762, "b": 9.075, "c": 7.069, "beta": 112.95}, "sites": [["Sr", "4e", 0, 0.3318, 0.25], ["Ge", "4e", 0, 0.6884, 0.25], ["V", "4a", 0, 0, 0], ["O", "4e", 0, 0.0521, 0.25], ["O", "8f", 0.1007, 0.2028, 0.6024], ["O", "8f", 0.194, 0.4319, 0.9171]], "relaxed_in": "r²SCAN+U (U = 1 eV on V)", "starting_structure": "a calculated one from the Alexandria database"}, "ground_state": {"method": "r²SCAN+U", "program": "dft", "energy_above_hull_meV_per_atom": 1, "magnetic_order": "antiferromagnetic"}, "notes_on_the_results": {"notes": ["The static permittivity is too unsure to count as a result. A vibration at Γ is imaginary, at 262i cm⁻¹, so in r²SCAN+U the crystal would distort, unless zero-point motion or heat holds it. The ions' response holds only at a minimum. Moving the atoms along the vibration at 262i cm⁻¹ would lower the space group to Cc. From the electrons and the real vibrations alone, the static permittivity would be 14.2 along b, and from 14.7 to 19.5 in the plane of a and c, with a mean of 16.1. That leaves out a polar vibration that came out imaginary or at zero, so a real crystal's value may be far higher for a field along that vibration's dipole.", "The lowest optical vibration's kinetic energy is 69% V and 28% O, and the highest one's 95% O.", "By site, the lowest vibration's kinetic energy is 69% V and 19% O1.", "Where the gap without exact exchange is narrow or closed, as it is here, HSE06's electronic permittivity can be far off.", "The structure's symmetry forbids piezoelectricity.", "For comparison, the crystal was relaxed again and calculated wholly in PBEsol, with a U of 2.4 eV on V. Its volume there is 0.5% smaller. Its gap on the k-mesh is then 0.82 eV. That gives a mean electronic permittivity of 5.28 and no firm static one, with the lowest vibration at 216i cm⁻¹. That relaxation, and any run in PBEsol with phonons or Berry phases, count in this record's times, but not in its values."]}, "run_times": {"this_property": ["r²SCAN+U finite-difference Γ-point phonons with their ground state (32 atoms, 60 k-points, spin-polarised): 21 min on 16 vCPUs (AMD EPYC).", "r²SCAN+U single point with Berry-phase polarisation, 25 runs (32 atoms, 144 k-points, spin-polarised): 94 s to 4.8 min each on 16 vCPUs, summing to 78 min.", "HSE06 single point (32 atoms, 24 k-points, spin-polarised): 20 min on 16 vCPUs (Intel Xeon).", "HSE06 DFPT permittivity and Born charges with their ground state (32 atoms, 24 k-points, further k-points of its own for the field's response, spin-polarised): 22 min on 32 vCPUs (Intel Xeon).", "PBEsol+U single point, 2 runs (32 atoms, 24 k-points, spin-polarised): 29 to 34 s each on 4 vCPUs (AMD EPYC).", "PBEsol+U single point, 2 runs (32 atoms, spin-polarised): 20 s (100 k-points) and 26 s (128 k-points) on 16 vCPUs (AMD EPYC).", "PBEsol+U search for the lowest filling of the orbitals (32 atoms, 8 k-points, spin-polarised, light settings): 3.3 min on 4 vCPUs (AMD EPYC).", "PBEsol+U relaxation (32 atoms, 48 k-points, spin-polarised, 6 steps): 25 s on 16 vCPUs (AMD EPYC).", "PBEsol+U single point with band energies, 3 runs (32 atoms, 100 k-points, spin-polarised): from 19 s (bands at 21 k-points) to 51 s (bands at 123 k-points) on 16 vCPUs (AMD EPYC), summing to 99 s.", "PBEsol+U DFPT Γ-point phonons, permittivity and Born charges with their ground state (32 atoms, 60 k-points, further k-points of its own for the field's response, spin-polarised): 13 min on 16 vCPUs (Intel Xeon).", "Together these used 48 vCPU-hours."]}}